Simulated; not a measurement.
{"film": "amorphous In–Hf–Zn oxide (In:Hf:Zn = 3:1:2)", "defect": "one H in an oxygen vacancy", "method": "Plane-wave PAW DFT in our DFT code, at the one k-point (¼, ¼, ¼) and at the film's own fixed lattice. r²SCAN found the structures, with the middle of a smooth cutoff at 330 eV in the searches and then at 540 eV. HSE06, DD-PBE0 and HISS are single points at those structures, at 510 eV. DD-PBE0 has 1/ε∞ = 0.251 of exact exchange, by the film's calculated ε∞, and HISS is a double range-separated hybrid. An even number of electrons was relaxed without spin, and then tested for a lower magnetic state in r²SCAN, but in the hybrids only at saddles with a narrow gap. \"HSE06, relaxed\" is no single point, but has each structure converged again in HSE06. At each charge DFT relaxed starting structures about the site, and for a full shell that stayed there a learned potential proposed more. The lowest form at the site was taken, which needn't be the lowest in the cell. Where hops were searched, it then settled, step by step, into any lower minimum that it reaches with its electrons kept, either over less than 0.2 eV or, if that minimum is no hop away, by a way no higher than its lowest hop. Values are for the settled form unless they say otherwise. Only forms with the H on metal were searched, and a hydroxyl beside trapped electrons may lie lower, as one did by 1.1 eV in r²SCAN in a cell of amorphous SnO₂. Further electrons count as the defect's if a metal within 4.2 Å of the H has a good share of them, so their trap may be a new bond beside it. Some starts at −1 moved metals, an O or the H by 1 to 3 Å to make room for one, and how fast such a form arises is unknown. The learned potential followed up only the first round of those starts, and only where that gave a new or lower form. A formation energy has the Fermi level at the conduction edge, counts O from ½O₂ and H from ½H₂ at rest, and has Kumagai and Oba's correction for a charge's images. A level (q/q′) is the Fermi level at which those charges tie. Levels are counted from the same method's conduction edge in the perfect cell, with its atoms at rest, so a negative one is in the gap and a positive one in the band. A hop moves an O or H by over 1.5 Å to another site, or changes what an H is bonded to. It keeps any trapped electrons at every minimum and saddle on its way, and in r²SCAN has a barrier back of at least 0.15 eV. Its barrier is r²SCAN's highest saddle over the start, with no zero-point energy or correction for images. Where it has several, those within 0.1 eV of that one were tested too, and some lower ones, as where its prefactor is large. Its rate adds the waiting time over any of them that lengthens the wait by a quarter or more in some method. An untested one may still be the slowest. A rate is along that one way, and counts no time in any minimum but the start. A hop's end may fall further. A single hop may be undone, so these aren't the activation energies of diffusion. Rates are from harmonic transition-state theory with quantum modes and no thermal expansion, times Skodje and Truhlar's tunnelling factor for a parabolic barrier. A prefactor is one saddle's rate divided by exp(−barrier/kT), so it includes the zero-point energy, which the barrier leaves out. Every method's rate has r²SCAN's prefactor, in which any other mode within 15 cm⁻¹ of zero counts as 15. A site that has no such form, as one that traps nothing, has no value. A hop is a site's lowest of its sort in r²SCAN, even where the defect would sooner ionise. A site has no value where none of that sort was converged, and may have none where its search suggests a lower one, so those that have one needn't be typical. Nor has it one in a method in which the hop is shallow, with a filled level at its start or a counted saddle over the conduction edge or within 0.3 eV of it. Two sites of a cell that give the same values, as where they lead to one form, count once. Each quantity is over the sites that have it in all the methods shown, and a method that lacks over a fifth of its sites isn't shown. Sites are grouped by the metals about the vacant site, the hydroxyl's O or the hydride, and for a level about the O that was taken out.", "film's_making": "The film is modelled by 6 cubic and periodic cells of 145 atoms, with no surface and no hydrogen of their own. They're fully oxidised (In at +3, Hf at +4, Zn at +2), so no cation dopes them, and they have no carriers. A learned potential cooled each from a melt, at 30 K/ps from 1,900 to 700 K, at no pressure. Its cations began mixed at random, and cells so small can't show whether they would separate. 1 more of this film's cells was dropped for beginning to crystallise. r²SCAN relaxed the cells to zero pressure, though a cube keeps a shear stress, mostly of 1 to 2 GPa, and aged them: it put a vacancy (neutral, and +2) or a proton at each O, or a hydride beside each metal atom, relaxed, undid that and relaxed again, and kept forms that were over 0.04 eV lower with no O–O or metal–metal bond. A wider search can still find lower ones. A sputtered or ALD film isn't made so, and its structure may differ.", "known_errors": {"levels": "A random sample of defects was repeated, across some tens of amorphous oxides of In or Sn with various other cations. At the same structures, 34 r²SCAN levels differed in VASP by 0.03 eV, and 70 formation energies by 0.05 (root mean squares; 2 and 4% of the gap). From each method's conduction edge, 136 levels lay on average 0.53 eV higher in r²SCAN than in the RPA with G₀W₀'s edge, and 0.38 higher in HSE06 (20 and 14% of G₀W₀'s gap). DD-PBE0's and HISS's differed from the RPA's by 2 and 4% of it (root mean squares), though their gaps are 19 and 23% wider. None of those was a one-electron level, or that of a hydroxyl's own search. The following tests are of the same methods in amorphous In–Ga–Zn oxides, and not in this film. At 34 sites r²SCAN's search was repeated with twice the effort and another seed. Of their 60 forms, 49 kept their energy within 0.05 eV. Seven came out lower, by up to 0.4 eV (about 30% of r²SCAN's gap), and four higher, by up to 0.75. Forms in five compositions were relaxed again in cells eight times as large, in r²SCAN at the lower cutoff and with no new search. Some bare vacancies then gave their electrons to the band, and fell by 0.4 to 1.5 eV (30% of r²SCAN's gap or more), so the small cell can hold forms that a film wouldn't. They were all three neutral ones whose filled level lay within 0.3 eV of the conduction edge, three of 13 from there to 0.7, and seven of nine at +1 within 0.6, but none of 13 deeper forms. With electrons kept at the defect, 39 levels moved by 0.05 eV (root mean square; 4% of that gap), and 81 formation energies by 0.06, but 20 others, in which more than five atoms move over 0.5 Å, by 0.18 (15%). Those tests were made before starts that rearrange the film were added at −1. With about twice the starts, that form's energy then stayed within 0.05 eV at 11 of 16 sites, fell at two, by up to 0.7 eV (about half of r²SCAN's gap), and rose at three, by up to 0.5. In cells eight times as large, 20 forms with two electrons trapped beside one H were relaxed again too. Five of the nine whose filled level lay over r²SCAN's conduction edge or within 0.3 eV of it gave them to the band, but none of 11 deeper ones. With their electrons kept, their levels moved by 0.05 eV (root mean square; 3% of r²SCAN's gap).", "hops": "A random sample of defects was repeated, across some tens of amorphous oxides of In or Sn with various other cations. At the same structures, 55 r²SCAN barriers differed in VASP by 0.04 eV (root mean square; 5% of their mean). Against the RPA at the same structures, 227 barriers differed by 14% of their mean in r²SCAN, 8% in HSE06, 7% in DD-PBE0 and 18% in HISS (root mean squares). On average r²SCAN's were 7% lower, and HISS's 7% higher. The following tests are of the same methods in amorphous In–Ga–Zn oxides, and not in this film. At 34 sites r²SCAN's search was repeated with twice the effort and another seed. Of their 50 lowest barriers, 37 stayed within 0.05 eV. The rest moved by a median of 24%, and three several-fold, mostly as the defect began in another form. At the full cutoff and with opposite finite differences, 12 hops' r²SCAN prefactors moved by 0.08 of a decade (root mean square; 20%), but the harmonic approximation itself wasn't tested. Converged again in cells eight times as large, in r²SCAN at the lower cutoff, 61 barriers moved by 0.10 eV (root mean square; 12% of their mean), and most where the defect rearranges the film widely. Nine more had saddles whose filled level lay over r²SCAN's conduction edge or within 0.3 eV of it, and at least four of those ionised. Even with their electrons kept at the defect, the nine fell by 25% on average (17% in HSE06 at those structures), and two by over 75%."}, "lab_check": {"levels": "Nothing that this method gives for defects in this film has been checked against measurements. Against six measured amorphous oxides with Sn or Mg, HSE06's gaps were on average 31% too narrow, and HISS's and DD-PBE0's 12 and 15% off (root mean squares). What follows is of the same method in oxides of In, Ga and Zn alone. We found no measured thermodynamic level or formation energy of this defect in an amorphous film, so those and their trends with composition are unchecked. In crystalline ZnO, r²SCAN makes H on an O site a shallow donor, as is observed. Five of hydrogen's harmonic wavenumbers in crystalline ZnO and In₂O₃ were 5.3% from measured ones in r²SCAN (root mean square, with the stretches' anharmonicity taken out), which just misses our bar of 5%. This defect's two were 8% low and 5% high. HSE06's gap of amorphous InGaZnO₄ is 21% under measured ones, and DD-PBE0's and HISS's are 8 to 9% over.", "hops": "Nothing that this method gives for defects in this film has been checked against measurements. Against six measured amorphous oxides with Sn or Mg, HSE06's gaps were on average 31% too narrow, and HISS's and DD-PBE0's 12 and 15% off (root mean squares). What follows is of the same method in oxides of In, Ga and Zn alone. We found no measured barrier or rate that is known to be this defect's, so these values are unchecked. Models of films' anneals and transistors' drift that were built on like calculations have missed their tests against measurements."}, "density_g/cm³": 7.16, "sites": "12 in 6 cells, each chosen at random, apart from its cell's others", "of_which_are_in_a_lower_form_of_their_cell,_to_which_the_defect_led,_and_needn't_be_typical": 1, "mean_gap_eV": {"r²SCAN": 1.48, "HSE06": 2.51, "DD-PBE0": 3.22, "HISS": 3.39, "HSE06, relaxed": 2.57}, "sites_that_trap_no_further_electrons_in_r²SCAN,_which_alone_searched_them": 0, "other_sites_by_their_stable_charge_at_the_conduction_edge,_before_any_hop": {"r²SCAN": {"+1": 12}, "HSE06": {"+1": 12}, "DD-PBE0": {"+1": 7, "−1": 5}, "HISS": {"+1": 7, "−1": 5}, "HSE06, relaxed": {"+1": 11, "−1": 1}}, "the level (+1/−1) from the conduction edge, in eV": {"sites": 12, "mean": {"r²SCAN": 0.54, "HSE06": 0.35, "DD-PBE0": 0.03, "HISS": 0.05, "HSE06, relaxed": 0.31}, "standard_deviation": {"r²SCAN": 0.24, "HSE06": 0.26, "DD-PBE0": 0.26, "HISS": 0.29, "HSE06, relaxed": 0.26}, "least": {"r²SCAN": 0.28, "HSE06": 0.01, "DD-PBE0": -0.31, "HISS": -0.35, "HSE06, relaxed": -0.03}, "most": {"r²SCAN": 1.09, "HSE06": 0.94, "DD-PBE0": 0.62, "HISS": 0.7, "HSE06, relaxed": 0.9}, "note": "At 1 of the film's sites the form at charge −1 lies over 1 eV above another trap that its search found, and such sites raise the mean. At 1 of those 12 sites it rests on a form that is shallow in r²SCAN, with a filled level over the conduction edge or within 0.3 eV of it, and half or more of such forms ionised in a larger cell of an In–Ga–Zn oxide."}, "the level (+1/−1) from the conduction edge once each charge has made the most downhill of its lowest few hops, if any, in eV": {"sites": 12, "mean": {"r²SCAN": 0.65, "HSE06": 0.47, "DD-PBE0": 0.15, "HISS": 0.16, "HSE06, relaxed": 0.43}, "standard_deviation": {"r²SCAN": 0.2, "HSE06": 0.22, "DD-PBE0": 0.22, "HISS": 0.25, "HSE06, relaxed": 0.22}, "least": {"r²SCAN": 0.34, "HSE06": 0.18, "DD-PBE0": -0.14, "HISS": -0.2, "HSE06, relaxed": 0.13}, "most": {"r²SCAN": 1.09, "HSE06": 0.94, "DD-PBE0": 0.62, "HISS": 0.7, "HSE06, relaxed": 0.9}, "note": "At 1 of the film's sites the form at charge −1 lies over 1 eV above another trap that its search found, and such sites raise the mean. At 1 of those 12 sites it rests on a form that is shallow in r²SCAN, with a filled level over the conduction edge or within 0.3 eV of it, and half or more of such forms ionised in a larger cell of an In–Ga–Zn oxide."}, "the formation energy at charge +1, in eV": {"sites": 12, "mean": {"r²SCAN": 3.53, "HSE06": 3.5, "DD-PBE0": 3.83, "HISS": 4.1, "HSE06, relaxed": 3.53}, "standard_deviation": {"r²SCAN": 0.26, "HSE06": 0.27, "DD-PBE0": 0.27, "HISS": 0.27, "HSE06, relaxed": 0.27}, "least": {"r²SCAN": 2.99, "HSE06": 2.97, "DD-PBE0": 3.3, "HISS": 3.55, "HSE06, relaxed": 3.0}, "most": {"r²SCAN": 3.77, "HSE06": 3.8, "DD-PBE0": 4.13, "HISS": 4.44, "HSE06, relaxed": 3.84}}, "the formation energy at charge −1, in eV": {"sites": 12, "mean": {"r²SCAN": 4.61, "HSE06": 4.2, "DD-PBE0": 3.89, "HISS": 4.21, "HSE06, relaxed": 4.15}, "standard_deviation": {"r²SCAN": 0.55, "HSE06": 0.61, "DD-PBE0": 0.61, "HISS": 0.7, "HSE06, relaxed": 0.61}, "least": {"r²SCAN": 3.55, "HSE06": 3.13, "DD-PBE0": 2.81, "HISS": 3.04, "HSE06, relaxed": 3.07}, "most": {"r²SCAN": 5.72, "HSE06": 5.43, "DD-PBE0": 5.12, "HISS": 5.58, "HSE06, relaxed": 5.39}, "note": "At 1 of the film's sites the form at charge −1 lies over 1 eV above another trap that its search found, and such sites raise the mean. At 1 of those 12 sites it rests on a form that is shallow in r²SCAN, with a filled level over the conduction edge or within 0.3 eV of it, and half or more of such forms ionised in a larger cell of an In–Ga–Zn oxide."}, "the trapped electrons' Kohn–Sham level, where it's the highest filled one, at charge −1, from the conduction edge, in eV": {"sites": 12, "mean": {"r²SCAN": -0.7, "HSE06": -1.28, "DD-PBE0": -1.97, "HISS": -1.8, "HSE06, relaxed": -1.33}, "standard_deviation": {"r²SCAN": 0.32, "HSE06": 0.38, "DD-PBE0": 0.39, "HISS": 0.44, "HSE06, relaxed": 0.34}, "least": {"r²SCAN": -1.07, "HSE06": -1.73, "DD-PBE0": -2.42, "HISS": -2.33, "HSE06, relaxed": -1.77}, "most": {"r²SCAN": -0.07, "HSE06": -0.54, "DD-PBE0": -1.21, "HISS": -0.94, "HSE06, relaxed": -0.74}, "note": "It leaves out any site whose level is buried in the valence band in one of these methods, and so may be too shallow. At 1 of those 12 sites it rests on a form that is shallow in r²SCAN, with a filled level over the conduction edge or within 0.3 eV of it, and half or more of such forms ionised in a larger cell of an In–Ga–Zn oxide."}, "the energy of filling the same site's vacancy from H₂, from charge 0 to +1, for each H and with electrons at the conduction edge, in eV": {"sites": 9, "mean": {"r²SCAN": -0.56, "HSE06": -0.33, "DD-PBE0": -0.02, "HISS": -0.16, "HSE06, relaxed": -0.29}, "standard_deviation": {"r²SCAN": 0.52, "HSE06": 0.55, "DD-PBE0": 0.55, "HISS": 0.61, "HSE06, relaxed": 0.54}, "least": {"r²SCAN": -1.5, "HSE06": -1.34, "DD-PBE0": -1.03, "HISS": -1.22, "HSE06, relaxed": -1.31}, "most": {"r²SCAN": 0.21, "HSE06": 0.52, "DD-PBE0": 0.83, "HISS": 0.77, "HSE06, relaxed": 0.55}}, "the energy of filling the same site's vacancy from H₂, from charge +2 to +1, for each H and with electrons at the conduction edge, in eV": {"sites": 8, "mean": {"r²SCAN": -0.27, "HSE06": -0.45, "DD-PBE0": -0.78, "HISS": -0.95, "HSE06, relaxed": -0.47}, "standard_deviation": {"r²SCAN": 0.41, "HSE06": 0.36, "DD-PBE0": 0.37, "HISS": 0.36, "HSE06, relaxed": 0.36}, "least": {"r²SCAN": -0.77, "HSE06": -0.92, "DD-PBE0": -1.25, "HISS": -1.37, "HSE06, relaxed": -0.93}, "most": {"r²SCAN": 0.46, "HSE06": 0.13, "DD-PBE0": -0.19, "HISS": -0.29, "HSE06, relaxed": 0.09}}, "the barrier of the lowest hop found at charge +1 (from H on metal to a hydroxyl), in eV": {"sites": 9, "mean": {"r²SCAN": 1.33, "HSE06": 1.39, "DD-PBE0": 1.4, "HISS": 1.63, "HSE06, relaxed": 1.39}, "standard_deviation": {"r²SCAN": 0.28, "HSE06": 0.28, "DD-PBE0": 0.29, "HISS": 0.33, "HSE06, relaxed": 0.28}, "least": {"r²SCAN": 0.91, "HSE06": 0.89, "DD-PBE0": 0.9, "HISS": 1.02, "HSE06, relaxed": 0.88}, "most": {"r²SCAN": 1.66, "HSE06": 1.7, "DD-PBE0": 1.71, "HISS": 2.02, "HSE06, relaxed": 1.71}}, "log10 of the rate per second of the lowest hop found at charge +1 (from H on metal to a hydroxyl), at 100 °C": {"sites": 9, "mean": {"r²SCAN": -3.3, "HSE06": -4.1, "DD-PBE0": -4.2, "HISS": -7.3, "HSE06, relaxed": -4.1}, "standard_deviation": {"r²SCAN": 3.6, "HSE06": 3.5, "DD-PBE0": 3.5, "HISS": 4.0, "HSE06, relaxed": 3.5}}, "log10 of the rate per second of the lowest hop found at charge +1 (from H on metal to a hydroxyl), at 250 °C": {"sites": 9, "mean": {"r²SCAN": 1.4, "HSE06": 0.9, "DD-PBE0": 0.8, "HISS": -1.4, "HSE06, relaxed": 0.9}, "standard_deviation": {"r²SCAN": 2.6, "HSE06": 2.5, "DD-PBE0": 2.5, "HISS": 2.9, "HSE06, relaxed": 2.5}}, "log10 of the rate per second of the lowest hop found at charge +1 (from H on metal to a hydroxyl), at 400 °C": {"sites": 9, "mean": {"r²SCAN": 4.1, "HSE06": 3.7, "DD-PBE0": 3.6, "HISS": 1.9, "HSE06, relaxed": 3.7}, "standard_deviation": {"r²SCAN": 2.1, "HSE06": 1.9, "DD-PBE0": 1.9, "HISS": 2.2, "HSE06, relaxed": 1.9}}, "the barrier of the lowest hop found at charge +1 (H moves among the metals), in eV": {"sites": 9, "mean": {"r²SCAN": 1.17, "HSE06": 1.2, "DD-PBE0": 1.2, "HISS": 1.29}, "standard_deviation": {"r²SCAN": 0.5, "HSE06": 0.52, "DD-PBE0": 0.52, "HISS": 0.59}, "least": {"r²SCAN": 0.41, "HSE06": 0.44, "DD-PBE0": 0.45, "HISS": 0.48}, "most": {"r²SCAN": 1.94, "HSE06": 2.03, "DD-PBE0": 2.03, "HISS": 2.25}}, "log10 of the rate per second of the lowest hop found at charge +1 (H moves among the metals), at 100 °C": {"sites": 9, "mean": {"r²SCAN": -2.5, "HSE06": -2.8, "DD-PBE0": -2.9, "HISS": -4.1}, "standard_deviation": {"r²SCAN": 6.4, "HSE06": 6.8, "DD-PBE0": 6.8, "HISS": 7.7}}, "log10 of the rate per second of the lowest hop found at charge +1 (H moves among the metals), at 250 °C": {"sites": 9, "mean": {"r²SCAN": 2.0, "HSE06": 1.8, "DD-PBE0": 1.7, "HISS": 0.9}, "standard_deviation": {"r²SCAN": 4.5, "HSE06": 4.8, "DD-PBE0": 4.8, "HISS": 5.4}}, "log10 of the rate per second of the lowest hop found at charge +1 (H moves among the metals), at 400 °C": {"sites": 9, "mean": {"r²SCAN": 4.5, "HSE06": 4.3, "DD-PBE0": 4.3, "HISS": 3.7}, "standard_deviation": {"r²SCAN": 3.5, "HSE06": 3.7, "DD-PBE0": 3.7, "HISS": 4.2}}}